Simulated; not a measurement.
{"formula": "KLi2PbF8", "space_group": "P-1", "property": "electric field gradients and quadrupole couplings", "method": {"name": "r²SCAN", "program": "dft", "known_error": "In our tests on 74 crystals, none a known magnet or with a U, 83 quadrupole couplings lay typically 10% from the measured ones, but small ones can be far off, and in four salts with nearly degenerate d orbitals Fe's Mössbauer splittings were mostly 1.6 to 3 times too large."}, "notes": ["The gradients are for atoms at rest. Vzz is the tensor's principal value of largest size. A coupling is the size of eQVzz/h, for the isotope's tabulated quadrupole moment Q (Stone, IAEA, INDC(NDS)-0833, 2021). A site's number counts its element's sites in the structure's order.", "Spin–orbit coupling is left out, which can move the gradients at and beside Pb. In our tests it moved some heavy elements' by next to nothing, and Bi's in Bi₂Se₃ by over half.", "We haven't compared a gradient at Pb with measurement, so the known error doesn't cover it.", "The gradients are those of the magnetic state, whose order, uneven filling of the orbitals or slight distortion can give a site a gradient or an asymmetry that the structure's symmetry forbids. Where it makes a site's atoms differ, the largest is given. An NQR line leaves out the hyperfine field of that order, which would split it.", "The remaining notes are on the crystal's structure and ground state.", "Where the moments lie on non-metals, the gap in r²SCAN can be far narrower than a hybrid functional's.", "r²SCAN can choose the wrong magnetic order, or give one to a crystal that really has none."], "caution": "Some of these results are doubtful; see the notes after them.", "values": {"sites": {"K": {"Vzz_1e21_V_per_m2": -1.67, "asymmetry": 0.88, "isotope": "39K", "quadrupole_coupling_size_MHz": 2.44, "highest_NQR_line_MHz": 1.37}, "Li": {"Vzz_1e21_V_per_m2": 0.167, "asymmetry": 0.24, "Vzz_axis": "at 87° to its shortest bond (to F)", "isotope": "7Li", "quadrupole_coupling_size_MHz": 0.161, "highest_NQR_line_MHz": 0.081}, "Pb": {"Vzz_1e21_V_per_m2": -8.91, "asymmetry": 0.66}, "F1": {"Vzz_1e21_V_per_m2": 13.7, "asymmetry": 0.08}, "F2": {"Vzz_1e21_V_per_m2": 13.4, "asymmetry": 0.11}, "F3": {"Vzz_1e21_V_per_m2": 12.6, "asymmetry": 0.25}, "F4": {"Vzz_1e21_V_per_m2": 25.3, "asymmetry": 0.1}}}, "structure": {"cell": {"a": 4.751, "b": 4.731, "c": 7.652, "alpha": 92.48, "beta": 91.02, "gamma": 92.49}, "sites": [["K", "1a", 0, 0, 0], ["Li", "2i", 0.476, 0.5088, 0.2979], ["Pb", "1b", 0, 0, 0.5], ["F", "2i", 0.2357, 0.1703, 0.3028], ["F", "2i", 0.2276, 0.2026, 0.7065], ["F", "2i", 0.2795, 0.6715, 0.5026], ["F", "2i", 0.3325, 0.5604, 0.0606]], "relaxed_in": "r²SCAN", "starting_structure": "a calculated one from the Alexandria database"}, "ground_state": {"method": "r²SCAN", "program": "dft", "energy_above_hull_meV_per_atom": 52, "magnetic_order": "ferromagnetic", "kind_of_order_is_decided_in_this_method": false}, "notes_on_the_results": {"notes": ["Where the asymmetry is near 1, Vzz's sign and axis say little.", "The remaining notes are on the crystal's structure and ground state.", "The magnetic order is undecided, since the lowest states are too close to rank with confidence.", "The gap depends on the order: in r²SCAN and on the same k-points, another state, with opposed spins and no net moment, has a gap that is 0.05 eV wider."]}, "run_times": {"this_property": ["r²SCAN single point with electric field gradients (12 atoms, 224 k-points, spin-polarised): 25 s on 16 vCPUs (Intel Xeon)."]}}